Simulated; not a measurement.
{"formula": "MnFe2I6Br2", "space_group": "P-3", "property": "electric field gradients and quadrupole couplings", "method": {"name": "r²SCAN+U+rVV10 (U = 1.7 eV on Mn and 2.5 eV on Fe)", "program": "dft", "known_error": "In our tests on 74 crystals, none a known magnet or with a U, 83 quadrupole couplings lay typically 10% from the measured ones, but small ones can be far off, and in four salts with nearly degenerate d orbitals Fe's Mössbauer splittings were mostly 1.6 to 3 times too large."}, "notes": ["The gradients are for atoms at rest. Vzz is the tensor's principal value of largest size. A coupling is the size of eQVzz/h, for the isotope's tabulated quadrupole moment Q (Stone, IAEA, INDC(NDS)-0833, 2021).", "Spin–orbit coupling is left out, which can move the gradients at and beside I. In our tests it moved some heavy elements' by next to nothing, and Bi's in Bi₂Se₃ by over half.", "The gradients are those of the magnetic state, whose order, uneven filling of the orbitals or slight distortion can give a site a gradient or an asymmetry that the structure's symmetry forbids. Where it makes a site's atoms differ, the largest is given. An NQR line leaves out the hyperfine field of that order, which would split it.", "The remaining notes are on the crystal's structure and ground state.", "In our tests on five chlorides and bromides, the gap in r²SCAN with a U was up to 1.5 eV too narrow.", "With spin–orbit coupling a gap in r²SCAN+U+rVV10 is usually too narrow, so it needn't be nearer the real one than the gap without.", "r²SCAN+U+rVV10 can choose the wrong magnetic order, or give one to a crystal that really has none."], "caution": "The crystal's structure or ground state is in some doubt; see the notes after the results.", "structure": {"cell": {"a": 7.145, "c": 9.732}, "sites": [["Mn", "1a", 0, 0, 0], ["Fe", "2d", "1/3", "2/3", 0.2596], ["I", "6g", -0.0094, 0.3224, 0.175], ["Br", "2d", "1/3", "2/3", 0.4946]], "relaxed_in": "r²SCAN+U+rVV10 (U = 1.7 eV on Mn and 2.5 eV on Fe)", "starting_structure": "a calculated one from the Alexandria database"}, "values": {"sites": {"Mn": {"Vzz_1e21_V_per_m2": -0.17, "asymmetry": 0.0, "isotope": "55Mn", "quadrupole_coupling_size_MHz": 1.35, "highest_NQR_line_MHz": 0.406}, "Fe": {"Vzz_1e21_V_per_m2": -3.93, "asymmetry": 0.0}, "I": {"Vzz_1e21_V_per_m2": 35.0, "asymmetry": 0.68, "isotope": "127I", "quadrupole_coupling_size_MHz": 581, "highest_NQR_line_MHz": 162}, "Br": {"Vzz_1e21_V_per_m2": 20.7, "asymmetry": 0.0, "Vzz_axis": "along c (towards a neighbouring Fe)", "isotope": "79Br", "quadrupole_coupling_size_MHz": 154, "highest_NQR_line_MHz": 77.1}}}, "ground_state": {"method": "r²SCAN+U+rVV10", "program": "dft", "energy_above_hull_meV_per_atom": 137, "magnetic_order": "antiferromagnetic"}, "notes_on_the_results": {"notes": ["By Löwdin's projections, Br's p orbital along the axis of Vzz holds 1.70 electrons, and the two across it 1.88 each on average. These counts move charge from anions to cations, so they compare only between sites with like neighbours, and to about 0.03 electron. In our tests an imbalance of under 0.2 electron followed the gradient poorly.", "The remaining notes are on the crystal's structure and ground state.", "The ground state's band edges weren't searched for again with spin–orbit coupling, so its gap with that may be too wide."]}, "run_times": {"this_property": ["r²SCAN+U+rVV10 single point with electric field gradients (22 atoms, 54 k-points, spin-polarised): 73 s on 16 vCPUs (Intel Xeon).", "r²SCAN+U+rVV10 single point (22 atoms, 54 k-points, spin-polarised): 1.9 min on 16 vCPUs (Intel Xeon).", "Together these used 50 vCPU-minutes."]}}